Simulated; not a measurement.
{"formula": "Ti6CuP2", "space_group": "P-62m", "property": "orbital make-up of the electronic states", "method": {"name": "r²SCAN, with Löwdin's projections of the states", "program": "our DFT code", "known_error": "In our tests on 61 crystals, our DFT code and VASP agreed within 0.05 eV on a centre and 1 point on a share nine times in ten, but another choice of orbitals often changes a share by 10 to 60% of itself, and typically moves a centre by 0.1 eV, or by 0.3 for an early metal's d and 0.7 for a metal's p."}, "notes": ["Our DFT code projects the states on free atoms' orbitals, made orthogonal by Löwdin's method, and our own script averages over energy, so counts and shares are approximate.", "A shell's centre is the mean energy of the middle 80% of its filled states, over all its element's atoms, and its marks are the means around their 10% and 90% points. Its count includes its share of the bonds, so a formally empty shell has one too.", "Energies are from the Fermi level, and states are counted down to −12 eV, or −17 for Ti 3d and P 3p. A shell may have gaps between its marks, so its centre is a mean and needn't be a level. Weight in a distant band can pull a mark far out, and the centre too.", "Densities of states are of both spins, and are converged to about 5%, except beside narrow peaks and in dips. Those at the Fermi level are averaged over about 0.1 eV, so beside a steep edge they take in its tail.", "The rest of the states lies in shells that aren't named, such as most elements' outer s, or in no orbital, as between the atoms. Most metals' empty p shells aren't projected on, so their neighbours' counts and shares take in part of that weight."], "structure": {"cell": {"a": 6.768, "c": 3.393}, "sites": [["Ti", "3f", 0.4142, 0, 0], ["Ti", "3g", 0.7414, 0, 0.5], ["Cu", "1a", 0, 0, 0], ["P", "2d", "1/3", "2/3", 0.5]], "relaxed_in": "r²SCAN", "starting_structure": "a calculated one from the Alexandria database"}, "values": {"filled_shells": {"Ti 3d": {"electrons_per_atom": 3.0, "centre_eV": -1.51, "lower_mark_eV": -4.5, "upper_mark_eV": -0.3}, "Cu 3d": {"electrons_per_atom": 9.5, "centre_eV": -4.13, "lower_mark_eV": -4.5, "upper_mark_eV": -3.6}, "P 3p": {"electrons_per_atom": 3.9, "centre_eV": -4.13, "lower_mark_eV": -5.6, "upper_mark_eV": -2.1}}, "states_at_the_fermi_level_per_eV_per_atom": 0.7, "mean_states_per_eV_per_atom_in_ranges_from_the_fermi_level": {"−1.5 to 0 eV": 1.03, "−0.3 to 0 eV": 0.93, "0 to 0.3 eV": 0.61, "0 to 1.5 eV": 0.82}, "shares_at_the_fermi_level_percent": {"Ti 3d": 87, "Cu 3d": 3, "P 3p": 2, "the rest": 8}, "states_at_the_fermi_level_per_eV_per_atom_of_its_element": {"Ti 3d": 0.92, "Cu 3d": 0.18, "P 3p": 0.059}}, "ground_state": {"method": "r²SCAN", "program": "our DFT code", "energy_above_hull_meV_per_atom": 66, "magnetic_order": "none"}, "notes_on_the_results": {"notes": ["Within 1.5 eV of the Fermi level the density of states, per eV and atom and averaged over about 0.1 eV, is highest (1.66) at −0.85 eV. It stays above half of that from −1.03 to −0.08 eV. Within 1.5 eV of the Fermi level it is lowest (0.38) at +0.50 eV."]}, "run_times": {"this_property": ["Our DFT code, r²SCAN single point with density of states (9 atoms, 396 k-points, 2,299-point k-mesh for the density of states): 77 s on 4 vCPUs (Intel Xeon)."]}}